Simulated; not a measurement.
{"property": "XPS core-level shifts at a defect", "host": "wurtzite ZnO", "formula": "ZnO", "space_group": "P6_3mc", "defect": "N on a site of O next to an interstitial Li", "symbol": "N_O–Li_i(0)", "charge": 0, "series": ["Core-level shifts of Li in wurtzite ZnO", "Core-level shifts of N in wurtzite ZnO", "Core-level shifts of the host's atoms around a guest on a site of O next to an interstitial Li in wurtzite ZnO"], "method": "Every value is calculated by DFT, and not measured, in the plane-wave PAW program VASP 6.6.1. The cell has 140 sites, on a lattice from r²SCAN in our DFT code, with one mean-value k-point, a cutoff of 410 eV, a finer grid for the density than usual and the PAW files Li_GW, N, O and Zn. The start is the lowest state of this charge in an earlier search of many sites, shapes and spins, in r²SCAN and HSE06. Its relaxation is in the meta-GGA r²SCAN, as a closed shell. That state's bonds, charges and core levels are used to choose at most three atoms, within 5.5 Å of the defect. On that structure, r²SCAN, the screened hybrid HSE06 and the GGA PBEsol give each one's binding energy as the difference of two total energies (ΔSCF), without and with a whole core hole. Its electron leaves the cell, the valence electrons relax, and the atoms and the other core electrons are held. The hole has no spin, and there is no spin–orbit coupling. Such an energy holds a constant of the PAW file, so only its shift is given, from a reference in the same supercell. Our own code aligns each cell with the perfect one by its far atoms' core levels, and takes out the potential of a charged defect's images, as Kumagai and Oba's point charges (Phys. Rev. B 89, 195205) in the crystal's calculated static permittivity. Bader charges are from critic2, with the smooth valence density summed in the whole density's basins, so they can differ from all-electron ones. The warm-ups start from neutral atoms' density, which in a charged cell draws a harmless warning from VASP's mixer (BRMIX).", "definitions": "A positive shift is to a higher binding energy. It's that between two peaks of one sample, with one Fermi level, in the limit of few defects. A defect that moves the Fermi level also moves all the peaks together, which isn't counted. A charged defect's own potential is counted, with no screening by free carriers or by a nearby defect of the other sign. The initial-state part is from the Kohn–Sham core level in the ground state, and the screening part is the rest, which is negative where the electrons screen the hole better than at the reference. The final state is the one that an SCF with a closed shell reached, and there are no satellites, widths or intensities. Few atoms lie beside a dilute defect, so a shift doesn't show that its peak could be seen. A small v is a vacancy.", "lab_check": "This method missed its lab check, whose mark was a mean miss of 25%. On 36 shifts of a host's atom with one or two known bonds changed, r²SCAN's mean miss was 0.63 eV, or 56% of the measured shifts' mean size (59% in HSE06 and 52% in PBEsol). Of the 34 that were measured at 0.3 eV or more, it gave 33 the right sign and 1 almost no shift, but it gave the smaller shift of Si–H in silicon the wrong sign. All are lines of O, C, Si, Ge or As, so no metal's line was checked, and none was measured at a lone defect in a bulk crystal. They are of the same bond at a surface, at an interface or in a film, where its strain, screening and charge differ. Our shift was too large in 13 of the 14 where our defect was charged (mostly O–H), and too small in 15 of the 22 where it was neutral. On 6 shifts between two forms of a guest, mostly in heavily doped or implanted samples, r²SCAN's mean miss was 2.55 eV (89%), with every sign right. Most of that miss is from two shifts in SiO₂ between forms of opposite charge, which it made about 2.5 times too large.", "known_error": "In our tests in r²SCAN, a cell about twice as large moved 35 shifts at 16 charged defects by a mean 0.02 eV (1.5% of their mean size) and at most 0.08, and 12 shifts at 6 neutral ones by a mean 0.04 eV (6%) and at most 0.15, at a deep defect in silicon. A cutoff of 600 eV with harder PAW files for the light elements moved 20 shifts by a mean 0.01 eV (0.7%). Like atoms' core levels in the perfect cells differ by up to 0.04 eV, and mostly by under 0.01, so a shift of under 0.1 eV means little. Searching 61 defects again, with three times the random moves, found a lower state at 7 of their 183 stable charges (4%).", "lines": [{"line": "Li 1s", "atom": "Li1", "which": "the defect's own Li", "neighbours_in_r²SCAN": "2 O at 1.91 Å, 1 N at 1.93 Å and 6 Zn at 2.40 to 2.41 Å", "Bader_charge_in_r²SCAN_e": 0.83, "against": "the line of Li_Zn(-1) in the same crystal", "shift_eV": {"r²SCAN": 1.57, "HSE06": 1.57, "PBEsol": 1.39}, "agreement_between_methods": "The three methods agree on the sign. They span 0.18 eV, or 12% of their mean size.", "parts_in_r²SCAN_eV": {"initial_state": 2.16, "screening": -0.59}, "alignment_and_images_included_in_r²SCAN_eV": 0.43, "reference_sites_in_r²SCAN": [{"neighbours": "4 O at 1.97 to 1.98 Å", "Bader_charge_e": 0.86}]}, {"line": "N 1s", "atom": "N2", "which": "the defect's own N", "neighbours_in_r²SCAN": "1 Li at 1.93 Å and 4 Zn at 1.94 to 1.96 Å", "Bader_charge_in_r²SCAN_e": -1.55, "against": "the line of N_O(-1) in the same crystal", "shift_eV": {"r²SCAN": 0.78, "HSE06": 0.83, "PBEsol": 0.72}, "agreement_between_methods": "The three methods agree on the sign. They span 0.11 eV, or 14% of their mean size.", "parts_in_r²SCAN_eV": {"initial_state": 0.68, "screening": 0.1}, "alignment_and_images_included_in_r²SCAN_eV": 0.38, "reference_sites_in_r²SCAN": [{"neighbours": "4 Zn at 1.91 Å", "Bader_charge_e": -1.48}]}, {"line": "Zn 2p", "atom": "Zn8", "which": "the Zn whose bonds the defect changes most, or one of several such, which is on or near a site of its own, 2.0 Å from the nearest part of the defect", "neighbours_in_r²SCAN": "3 O at 1.94 to 2.04 Å, 1 N at 1.96 Å and 1 Li at 2.40 Å", "Bader_charge_in_r²SCAN_e": 1.18, "against": "the line of Zn in the perfect crystal", "shift_eV": {"r²SCAN": -0.23, "HSE06": -0.27, "PBEsol": -0.18}, "agreement_between_methods": "The three methods agree on the sign. They span 0.09 eV, or 40% of their mean size.", "parts_in_r²SCAN_eV": {"initial_state": 0.1, "screening": -0.33}, "alignment_and_images_included_in_r²SCAN_eV": 0.02, "reference_sites_in_r²SCAN": [{"neighbours": "4 O at 1.97 to 1.98 Å", "Bader_charge_e": 1.27}]}], "structure_in_r²SCAN": {"shape": "One Li lies between the sites, with 2 O at 1.91 Å, 1 N at 1.93 Å and 6 Zn at 2.40 to 2.41 Å. One N lies on a 4-fold site of O, with 1 Li at 1.93 Å and 4 Zn at 1.94 to 1.96 Å. Those two atoms are 1.93 Å apart.", "largest_force_eV_per_Å": 0.03, "triplet_above_the_closed_shell_at_this_structure_and_k_point_eV": 1.96, "nearest_and_most_shifted_atoms": {"columns": "atom, x, y and z (Å from the defect's middle), Bader charge (e), and initial-state shift (eV; Li 1s, N 1s, O 1s and Zn 2p) from its own site in the perfect crystal, or for one of the defect's own atoms from its reference", "rows": ["Li1 0.000 0.910 -0.324 +0.83 +2.16", "N2 0.000 -0.910 0.324 -1.55 +0.68", "O3 1.553 1.817 0.316 -1.32 +0.05", "O4 -1.556 1.816 0.315 -1.32 +0.06", "Zn5 -0.003 -2.747 0.946 +1.21 -0.18", "Zn6 -1.648 -0.178 1.053 +1.18 +0.09", "Zn7 1.649 -0.179 1.053 +1.18 +0.09", "Zn8 0.004 -1.115 -1.620 +1.18 +0.10", "Zn9 -0.004 2.874 1.073 +1.24 +0.36", "Zn10 -1.724 1.863 -1.715 +1.24 +0.37", "Zn11 1.731 1.862 -1.712 +1.24 +0.37", "O12 0.003 2.715 -2.216 -1.28 +0.15", "O13 -1.600 -0.029 -2.258 -1.28 -0.01", "O14 1.604 -0.027 -2.260 -1.28 -0.02", "Zn15 -0.002 -0.985 3.574 +1.28 -0.03", "O16 1.645 -0.044 3.017 -1.27 -0.02", "O17 -0.002 -2.857 2.961 -1.27 -0.14", "O18 -3.302 2.795 -2.276 -1.27 +0.13", "O19 3.302 2.798 -2.278 -1.27 +0.14"]}, "references": {"Li_Zn(-1)": "One Li lies on a 4-fold site of Zn, with 4 O at 1.97 to 1.98 Å.", "N_O(-1)": "One N lies on a 4-fold site of O, with 4 Zn at 1.91 Å."}, "primitive_cell_Å": ["3.2354 0.0000 0.0000", "-1.6177 2.8020 0.0000", "0.0000 0.0000 5.2115"], "supercell_matrix": [[2, 4, -1], [1, -3, -1], [-4, -3, -1]], "nearest_image_Å": 12.4}, "run_times": ["r²SCAN relaxation in VASP, with core levels and a triplet's single point, 3 runs (140 to 141 atoms): 582 to 1,065 s each on 16 vCPUs (AMD EPYC).", "r²SCAN relaxation of the perfect cell in VASP, with core levels (140 atoms): 606 s on 16 vCPUs (AMD EPYC).", "r²SCAN single point in VASP, and its Bader charges in critic2, 4 runs (140 to 141 atoms): 384 to 525 s each on 16 vCPUs (AMD EPYC).", "r²SCAN single points without a core hole and with each, in VASP, from a semilocal warm-up, 5 runs (140 to 141 atoms): 457 to 1,438 s each on 16 vCPUs (AMD EPYC, Intel Xeon).", "HSE06 single point without a core hole, in VASP, from a semilocal warm-up, 4 runs (140 to 141 atoms): 999 to 1,665 s each on 16 vCPUs (AMD EPYC, Intel Xeon).", "HSE06 single point with a core hole, in VASP, from a semilocal warm-up, 7 runs (140 to 141 atoms): 1,057 to 1,996 s each on 16 vCPUs (AMD EPYC, Intel Xeon).", "PBEsol single points without a core hole and with each, in VASP, from a semilocal warm-up, 5 runs (140 to 141 atoms): 369 to 961 s each on 16 vCPUs (AMD EPYC).", "PBEsol single point without a core hole, in VASP, from a semilocal warm-up (140 atoms): 241 s on 16 vCPUs (AMD EPYC)."]}